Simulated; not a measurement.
{"formula": "ScAu", "space_group": "Pm-3m", "property": "relaxed structure and ground state", "method": {"name": "revPBE", "program": "dft", "in_general": "The crystal is relaxed with density functional theory in a plane-wave PAW code, using revPBE, a GGA functional, with spin. DFT starts from a learned potential's guess (PET-MAD or PET-OMat) where that lies near the starting structure, and from the starting structure too where the guess goes far. A few collinear magnetic orders are tried wherever a moment survives, and the relaxation keeps the starting symmetry unless such an order lowers it. All this is at 0 K, for perfectly ordered crystals, without zero-point energy, spin–orbit coupling, a Hubbard U or long-range dispersion forces."}, "values": {"volume_Å3_per_atom": 20.17, "density_g_per_cm3": 9.96, "formation_energy_eV_per_atom": -0.802, "band_gap_eV": 0.0, "magnetic_order": "none"}, "structure": {"cell": {"a": 3.43}, "sites": [["Sc", "1a", 0, 0, 0], ["Au", "1b", 0.5, 0.5, 0.5]], "relaxed_in": "revPBE", "starting_structure": "a measured one from the Crystallography Open Database", "before_relaxation": {"space_group": "Pm-3m", "cell": {"a": 3.37}, "sites": [["Sc", "1a", 0, 0, 0], ["Au", "1b", 0.5, 0.5, 0.5]]}}, "measured": ["Measured at an unlisted temperature: a = 3.370 Å (Transactions of the Metallurgical Society of AIME 224, 1082, 1962; COD 1510291). The relaxed volume is 5.4% larger."], "notes_on_the_results": {"notes": ["Relaxed ScAu: space group Pm-3m, 2 atoms in the primitive cell, 20.17 Å³ per atom, 9.96 g/cm³", "Neighbours: Sc has 8 Au at 2.97 Å and 6 Sc at 3.43 Å. Au has 8 Sc at 2.97 Å and 6 Au at 3.43 Å.", "Formation energy: −0.802 eV per atom, from hcp Sc (space group P6_3/mmc, ferromagnetic in revPBE, unlike the real metal) and fcc Au (space group Fm-3m).", "Magnetism: no moments. No lower state came from starting with parallel or opposed spins.", "Band gap (revPBE): none, so it is a metal. The density of states at the Fermi level, averaged over about 0.1 eV, is 0.72 per eV per atom."]}, "run_times": {"this_calculation": ["revPBE single point, 13 runs: from 1 s (2 atoms, 256 k-points, spin-polarised) to 4 s (4 atoms, 686 k-points, spin-polarised, light settings) on 4 vCPUs (AMD EPYC), summing to 28 s.", "revPBE relaxation, 2 runs (2 atoms): 4 s (2,916 k-points, 5 steps) and 5 s (5,324 k-points, 4 steps) on 4 vCPUs (AMD EPYC).", "revPBE single point with band energies (2 atoms, 1,024 k-points, bands at 190 k-points): 1 s on 4 vCPUs (AMD EPYC).", "Together these used 2.5 vCPU-minutes."]}}